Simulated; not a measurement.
{"formula": "UAl4", "space_group": "Imma", "property": "Bader charges", "method": {"name": "r²SCAN, with Bader's analysis of the density", "program": "our DFT code", "known_error": "In our tests on over 100 crystals, our DFT code's and VASP's mean charges of an element differed by 0.01 e in the median, and by about 0.3 e at most, in perchlorates, where our DFT code's match a calculation with all the electrons."}, "notes": ["Sites are numbered by element in the order of the structure's list, and are given only where an element's atoms differ by 0.05 e or more.", "A Bader charge is not an oxidation state: in a salt it's usually smaller, and in an alloy it also counts how the atoms share the space.", "Our own script averages the atoms' charges, and gives any maximum of the density on a bond between two like atoms of a non-metal or metalloid to those atoms.", "Electrons between the atoms, as in an electride, count as an atom's unless the density has a maximum there.", "The values leave out spin–orbit coupling.", "The remaining notes are on the crystal's structure and ground state.", "A partly filled 5f shell has several states in r²SCAN, and a calculation can end in one that is up to 0.1 eV per atom above the lowest, with another gap and another ranking of the magnetic orders. In our tests, r²SCAN's volumes for metals with moments on uranium ran from 4% too small to 7% too large.", "DFT can miss strong correlation in the 5f bands of uranium, so the real states at the Fermi level may be quite different.", "r²SCAN can give a metal moments that are too large, or that the real one lacks, and can choose the wrong order."], "caution": "The crystal's structure or ground state is in some doubt; see the notes after the results.", "values": {"mean_charges_e": {"U": 0.78, "Al": -0.2}, "charges_of_unlike_sites_e": {"Al1": -0.17, "Al2": 0.01, "Al3": -0.32}, "mean_basin_volumes_Å3": {"U": 23.7, "Al": 17.8}}, "structure": {"cell": {"a": 4.418, "b": 6.219, "c": 13.837}, "sites": [["U", "4e", 0, 0.25, 0.3917], ["Al", "4a", 0, 0, 0], ["Al", "4e", 0, 0.25, 0.6155], ["Al", "8h", 0, 0.0288, 0.8012]], "relaxed_in": "r²SCAN", "starting_structure": "a calculated one from the Materials Project"}, "ground_state": {"method": "r²SCAN", "program": "our DFT code", "energy_above_hull_meV_per_atom": 0, "magnetic_order": "antiferromagnetic"}, "notes_on_the_results": {"notes": ["The remaining notes are on the crystal's structure and ground state.", "The ground state's moments on uranium are the spins alone, without the orbital moments that spin–orbit coupling brings. The real moments on uranium, and their order, may be quite different, and in many such metals they vanish."]}, "run_times": {"this_property": ["Our DFT code, r²SCAN single point with Bader charges (20 atoms, 240 k-points, spin-polarised): 62 s on 16 vCPUs (AMD EPYC)."]}}